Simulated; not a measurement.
{"step": "SiIOC(CH3)(CHC(CH3)(O))* → acac* + SiI*", "abbreviations": {"acac": "acetylacetonate, C5H7O2"}, "face": "IrSi(011)", "about": "Part of a network of reactions for the thermal atomic layer deposition of IrSi on itself. The slab was cut from the crystal at rev-vdW-DF2's lattice (a = 5.556, b = 3.295, c = 6.265 Å), and is 7.4 Å thick, with its lowest 50% of atoms held and Si outermost. In rev-vdW-DF2 it had the lowest surface energy, by only 1 to 3%, of 38 endings of 9 low-index faces that aren't polar, each in its smallest cell, at chemical potentials midway between those of the film's equilibria with its two neighbouring solids. In rev-vdW-DF2's tests of this slab with Cl, CO and an adatom, a finer k-mesh than the energies' moved an energy of adsorption by up to 0.03 eV (1.6%), and more held layers by 0.07 eV (4.1%), where the percentages are of those energies' mean size.", "method": "Plane-wave PAW DFT in our DFT code. rev-vdW-DF2 made the structures and vibrations, from starts that learned potentials proposed, and r²SCAN+rVV10, optB88-vdW and RPBE are single points on those structures. optB88-vdW is close kin to rev-vdW-DF2, so their agreement shows little, and RPBE has no dispersion, so it binds large fragments too weakly. A star marks what is adsorbed. Each fragment is alone in its cell on a clean face, where a film that grows is crowded and rough. Energies are electronic, with no zero-point energy unless they say so. The slab is Ir48Si48, with its lowest 48 atoms held, in a cell of 1.57 nm² by 25 Å, with a dipole correction. Its k-mesh is 2×2 shifted for structures and 2×2 shifted for energies, which are extrapolated from a Gaussian smearing of 0.2 eV. Each energy had a search for lower electronic states. rev-vdW-DF2's also tested for a magnet, and the other methods have spin only where it found one. Wavenumbers are with the slab held still, so by the reduced mass the stretch of a bond to one of its atoms is too low, by up to about half where that atom is much the lighter. Reactants and products are each at their lowest found, and apart, from runs that aren't among those timed here. Atoms count as bonded within 1.22 times the sum of their covalent radii plus 0.1 Å, and hollows of different stacking aren't told apart.", "search": "The learned potential PET-MAD began 18 scans and 40 guesses with the bonds half made, and refined the lowest, which it also tried at 24 other places. Another learned potential climbed from 32 copies of the lowest tops. DFT tried 2 of the lowest paths, and a lower one may exist. Moves between sites and conformers are taken to be faster than the step. One calculator jumped between all these structures, which is the likely cause of any warning on its trajectory's energy.", "known_errors": ["Against 15 barriers of small molecules on Ru, Rh, Ir and NiAl, derived from measurements (three are those of functionals that match molecular beams, one of them RPBE), the mean absolute error was 0.41 eV (46% of the mean size) in rev-vdW-DF2, 0.50 (55%) in r²SCAN+rVV10, 0.35 (39%) in optB88-vdW and 0.16 (18%) in RPBE. On average rev-vdW-DF2 put the 7 from the gas 0.56 eV (77%) too low, the 5 splittings on the surface 0.29 eV (31%) too low and the 3 recombinations 0.28 eV (22%) too high. In rev-vdW-DF2, 29 differences between them of over 0.2 eV (0.87 on average) were 58% off, and 86% had the right sign. So rev-vdW-DF2 missed our pass mark (0.2 eV and 25%, with differences under 50% off and 85% right in sign). RPBE met it. Trends between faces are barely tested. No measured case had a halogen, a precursor or a large ligand, or was on Mo or a silicide.", "A random 162 steps were searched again on PET-MAD alone, about three times as hard and from another seed. In rev-vdW-DF2 its top was over 0.1 eV lower (about 14% of a typical barrier) in 24, and that much higher in 11. Only 10 of the lower ones were converged saddles that lead to the products, and those were at most 0.5 eV lower.", "As a test of the program alone, VASP made r²SCAN+rVV10 single points on the same structures for 1099 steps of smaller fragments without spin. Its barriers differed from our DFT code's by a mean 0.004 eV (0.6% of their mean size), and by at most 0.03."], "outcome": "The top is a saddle that was converged on DFT's forces, with a negative curvature along its mode. DFT relaxations from its two sides gave the structures before and after it. Those could stop at 0.05 eV/Å, so either may be a shelf and no true minimum.", "top_above_the_reactants_eV": {"rev-vdW-DF2": 1.28, "r²SCAN+rVV10": 1.51, "optB88-vdW": 1.2, "RPBE": 1.04, "range": "0.47 eV, 37% of their mean size (0.31 eV without RPBE)"}, "reaction_energy_eV": {"rev-vdW-DF2": 0.73, "r²SCAN+rVV10": 0.83, "optB88-vdW": 0.85, "RPBE": 0.96, "range": "0.23 eV, 27% of their mean size (0.12 eV without RPBE)", "signs": "agree"}, "rates": {"about": "By transition-state theory, at kT/h over the highest in free energy of the top and the two sides, with no tunnelling, diffusion or count of equivalent paths. Where two fragments meet, a constant is per site, and is to be multiplied by both coverages. The adsorbate's atoms vibrate harmonically on a rigid slab, with imaginary modes and those under 50 cm⁻¹ raised to that, which understates the entropy of what is loosely bound.", "°C": [200, 300, 400], "forward": {"rev-vdW-DF2_zero_point_change_to_the_top_eV": -0.06, "rev-vdW-DF2_prefactor_over_the_top_at_300_°C_per_s": "1.0e+14", "log10_rate_constant_per_s": {"rev-vdW-DF2": [1.0, 3.3, 5.0], "r²SCAN+rVV10": [-1.5, 1.3, 3.2], "optB88-vdW": [1.8, 4.0, 5.6], "RPBE": [2.9, 4.7, 5.9], "range": [4.4, 3.4, 2.7], "range_without_RPBE": [3.3, 2.7, 2.4]}}, "backward": {"rev-vdW-DF2_zero_point_change_to_the_top_eV": -0.03, "rev-vdW-DF2_prefactor_over_the_top_at_300_°C_per_s": "2.2e+14", "log10_rate_constant_per_s": {"rev-vdW-DF2": [8.7, 9.8, 10.5], "r²SCAN+rVV10": [7.3, 8.6, 9.5], "optB88-vdW": [10.9, 11.5, 12.0], "RPBE": [13.0, 13.1, 13.1], "range": [5.7, 4.5, 3.6], "range_without_RPBE": [3.6, 2.9, 2.5]}}}, "in_rev-vdW-DF2": {"apart": {"SiIOC(CH3)(CHC(CH3)(O))*": "O to 1 Si; C to 1 Si; Si to 2 Ir; I to 1 Si", "acac*": "C to 1 Ir (×3); O to 1 Si (×2)", "SiI*": "Si to 2 Ir; I to 1 Si"}, "along_the_path": {"before": {"eV_against_the_top_on_the_structures_mesh": -0.23, "parting_O14–Si15_Å": 1.72, "bonded": "O to 1 Si; Si to 2 Ir"}, "top": {"eV_against_the_top_on_the_structures_mesh": 0.0, "parting_O14–Si15_Å": 2.24, "bonded": "O to 1 Si (×2); Si to 2 Ir"}, "after": {"eV_against_the_top_on_the_structures_mesh": -0.3, "parting_O14–Si15_Å": 3.08, "bonded": "O to 1 Si (×2); Si to 2 Ir; I to 1 Ir"}}, "at_the_top": {"bonds_to_the_slab_Å": {"O6–Si(s)": [1.74], "O14–Si(s)": [1.83], "Si15–Ir(s)": [2.32, 2.32]}, "own_bonds_Å": {"C1–C5": 1.49, "C5–O6": 1.32, "C5–C7": 1.41, "C7–C9": 1.39, "C9–C10": 1.49, "C9–O14": 1.35, "O14–Si15": 2.24, "Si15–I16": 2.49}, "bader_charge_e": -0.21, "bader_charges_e": {"C1": 0.01, "C5": 0.68, "O6": -1.35, "C7": -0.0, "C9": 0.58, "C10": 0.03, "O14": -1.36, "Si15": 1.36, "I16": -0.42}, "work_function_eV": {"clean": 4.95, "with_it": 4.16}, "d_band_centre_of_the_bonded_atoms_when_clean_eV": -2.11, "largest_move_of_a_slab_atom_Å": 0.23, "wavenumbers_cm-1": "68i 25 44 53 66 88 97 105 130 154 172 176 190 245 291 336 366 412 451 469 516 587 613 808 875 920 982 991 1001 1014 1144 1233 1299 1328 1340 1349 1402 1406 1421 1438 1521 2863 2919 2963 2971 3046 3049 3085", "structure_Å": "C1 0.00 0.00 2.87; H2 -0.75 -0.11 3.67; H3 -0.52 0.30 1.94; H4 0.70 0.82 3.11; C5 0.74 -1.26 2.61; O6 1.81 -1.17 1.84; C7 0.36 -2.47 3.22; H8 -0.35 -2.36 4.04; C9 0.72 -3.79 2.94; C10 0.34 -4.93 3.81; H11 -0.21 -4.61 4.70; H12 1.25 -5.48 4.11; H13 -0.27 -5.65 3.23; O14 1.38 -4.15 1.83; Si15 3.51 -3.87 1.19; I16 4.33 -2.87 3.31; Si(s) 2.01 -0.90 0.13; Si(s) 0.77 -4.23 0.10; Ir(s) 2.72 -3.08 -0.85; Ir(s) 4.74 -5.05 -0.38"}}, "run_times": ["a search for a fragment's poses with the learned potential PET-MAD (112 atoms): 970 s on 16 vCPUs (AMD EPYC).", "a search for a step's saddles with the learned potential PET-MAD (112 atoms): 1,486 s on 16 vCPUs (Intel Xeon).", "rev-vdW-DF2 search for a saddle and its ends in our DFT code, with the learned potential PET-MAD choosing the steps (112 atoms): 2,759 s on 16 vCPUs (Intel Xeon).", "rev-vdW-DF2 relaxation of a slab in our DFT code (96 atoms): 55 s on 16 vCPUs (AMD EPYC).", "rev-vdW-DF2 single point on a slab in our DFT code, with a search for lower electronic states, 3 runs (96 to 112 atoms): 29 to 550 s each on 16 vCPUs (AMD EPYC, Intel Xeon).", "r²SCAN+rVV10 single point on a slab in our DFT code, with a search for lower electronic states, 2 runs (96 to 112 atoms): 116 to 234 s each on 16 vCPUs (AMD EPYC).", "optB88-vdW single point on a slab in our DFT code, with a search for lower electronic states, 2 runs (96 to 112 atoms): 31 to 66 s each on 16 vCPUs (AMD EPYC, Intel Xeon).", "RPBE single point on a slab in our DFT code, with a search for lower electronic states, 2 runs (96 to 112 atoms): 21 to 49 s each on 16 vCPUs (AMD EPYC).", "searches for saddles and their ends with a learned potential, and not DFT (112 atoms): 17 s on one shared H100.", "rev-vdW-DF2 force constants of an adsorbate by finite differences in our DFT code, 3 runs (112 atoms): 1,223 to 2,235 s each on 16 vCPUs (Intel Xeon)."]}